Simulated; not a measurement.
{"formula": "NiWO4", "space_group": "P2_1/c", "property": "magnetic ordering temperature, exchange couplings and magnons", "method": {"name": "r²SCAN+U (U = 2.4 eV on Ni and 3 eV on W) fit to collinear orders' energies, with a classical Monte Carlo", "program": "The DFT code and UppASD 6.0.2", "known_error": "On oxides and fluorides with a U it was mostly too low, and came within a quarter of the measured ordering temperature for 7 of 9 in our first test but only 1 of 11 in a second, where it gave 0.1 to 2 times the measured one, and it was far too high for a ferromagnetic iodide."}, "notes": ["The couplings are from the energies of collinear orders, with the relaxed crystal held. 18 runs were made, in cells of up to 24 atoms. The k-meshes have 32 to 64 points.", "The magnons are from linear spin-wave theory without anisotropy.", "The Curie–Weiss temperature is much rougher than an ordering temperature, and can have the wrong sign where couplings compete.", "A coupling's neighbours are the number of such pairs that an atom of its first site has, on average.", "With the same couplings, quantum spins S would have mean-field and Curie–Weiss temperatures (S + 1)/S times as large as these classical ones.", "With a U the couplings and magnons may still be too strong. Classical spins order too low, which can hide that in the temperature.", "The values leave out spin–orbit coupling.", "The remaining notes are on the crystal's structure and ground state.", "In our tests on oxides of divalent Mn or Ni, the gap in r²SCAN with a U was mostly too narrow, by up to 1.8 eV.", "r²SCAN+U can choose the wrong magnetic order, or give one to a crystal that really has none."], "caution": "The crystal's structure or ground state is in some doubt; see the notes after the results.", "structure": {"cell": {"a": 5.531, "b": 4.684, "c": 5.539, "beta": 114.06}, "sites": [["Ni", "2a", 0, 0, 0], ["W", "2d", 0.5, 0, 0.5], ["O", "4e", 0.1769, 0.1879, 0.3755], ["O", "4e", 0.3634, 0.7121, 0.6727]], "relaxed_in": "r²SCAN+U (U = 2.4 eV on Ni and 3 eV on W)", "starting_structure": "a calculated one from the Alexandria database"}, "values": {"neel_temperature_K": 29, "mean_field_temperature_K": 38, "curie_weiss_temperature_K": 3.9, "model_keeps_the_order": true, "magnon_bandwidth_meV": 15, "fastest_magnon_speed_km_per_s": 3.4, "slowest_magnon_speed_km_per_s": 2.8, "mean_spins_with_what_they_induce_μB": {"Ni": 2.0}, "chief_couplings": [{"pair": "Ni–Ni", "distance_Å": 3.63, "neighbours": 4, "spins": "parallel", "J_meV": 1.31}, {"pair": "Ni–Ni", "distance_Å": 4.68, "neighbours": 2, "spins": "parallel", "J_meV": 0.08}, {"pair": "Ni–Ni", "distance_Å": 5.53, "neighbours": 2, "spins": "opposed", "J_meV": 0.19}, {"pair": "Ni–Ni", "distance_Å": 5.59, "neighbours": 4, "spins": "opposed", "J_meV": 0.22}, {"pair": "Ni–Ni", "distance_Å": 6.02, "neighbours": 2, "spins": "opposed", "J_meV": -0.95}, {"pair": "Ni–Ni", "distance_Å": 7.25, "neighbours": 2, "spins": "opposed", "J_meV": -1.9}]}, "measured": ["Measured on NiWO4 (P2/c): Curie-Weiss temperature -91 K (along c, by magnetic susceptibility, on a single crystal).", "Measured on NiWO4 (P2/c): Curie-Weiss temperature -106 K (along a, by magnetic susceptibility, on a single crystal).", "Measured on NiWO4 (P2/c): Curie-Weiss temperature -85 K (along b, by magnetic susceptibility, on a single crystal).", "Measured on NiWO4 (P2/c): Néel temperature 62 K (by magnetic susceptibility, on a single crystal).", "Measured on NiWO4 (wolframite, P2/c): Néel temperature 67 K."], "ground_state": {"method": "r²SCAN+U", "program": "dft", "energy_above_hull_meV_per_atom": 88, "magnetic_order": "antiferromagnetic"}, "notes_on_the_results": {"notes": ["They are fitted to E = −Σ J e·e over pairs of unit vectors, so a positive J favours parallel spins. There are 7 couplings, out to 7.2 Å, which take in those of longer bonds. Of the couplings, 1 is too small to tell from none, and taken as none. The fit has no separate term for 3 bonds within that reach, the shortest at 7.25 Å, so their couplings are either missing or taken in by others. The fit misses the energies by 0.05 meV per spin, where those energies span 11 meV per spin.", "All of one atom's couplings add up to: Ni +9.83 meV. In such a sum each counts as positive where it favours this order. In the model, parallel spins lie 4.4 meV per spin above this order, with the structure held.", "In the model this order is stable against every small turn, so no spiral, canting or other order lies lower.", "The remaining notes are on the crystal's structure and ground state.", "The crystal lies 88 meV per atom above another structure of this formula, a measured one (COD 8103678) in space group P2/c."]}, "run_times": {"this_property": ["r²SCAN+U single point, 15 runs (spin-polarised): from 16 s (12 atoms, 64 k-points) to 44 s (24 atoms, 32 k-points) on 4 vCPUs, summing to 7.5 min.", "r²SCAN+U single point, 3 runs (24 atoms, 32 k-points, spin-polarised): 11 to 14 s each on 16 vCPUs (AMD EPYC), summing to 39 s.", "UppASD, classical Heisenberg Monte Carlo temperature scan with the model's ground state and spin waves (4 spins and 32 couplings per cell, supercells of some thousands of spins): 40 s on 16 vCPUs (AMD EPYC).", "Together these used 51 vCPU-minutes."]}}